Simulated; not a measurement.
{"formula": "MnPt8Ga2", "space_group": "C2/m", "property": "altermagnetism and spin splitting", "method": {"name": "r²SCAN", "program": "dft", "known_error": "Its classing of a given order agreed with a second analysis for all 137 antiferromagnets in our tests, so it is as sure as the calculated order and structure."}, "notes": ["The values leave out spin–orbit coupling.", "The remaining notes are on the crystal's structure and ground state.", "r²SCAN can give a metal moments that are too large, or that the real one lacks, and can choose the wrong order."], "values": {"is_altermagnet": false, "largest_spin_moment_within_a_sphere_μB": 4.05}, "structure": {"cell": {"a": 14.016, "b": 3.992, "c": 6.26, "beta": 108.94}, "sites": [["Mn", "2a", 0, 0, 0], ["Pt", "4i", 0.0977, 0, 0.4639], ["Pt", "4i", 0.1775, 0, 0.9334], ["Pt", "4i", 0.3522, 0, 0.7838], ["Pt", "4i", 0.456, 0, 0.27], ["Ga", "4i", 0.2816, 0, 0.3446]], "relaxed_in": "r²SCAN", "starting_structure": "a calculated one from the Alexandria database"}, "ground_state": {"method": "r²SCAN", "program": "dft", "energy_above_hull_meV_per_atom": 84, "magnetic_order": "antiferromagnetic"}, "notes_on_the_results": {"notes": ["In the calculated order, spins are parallel out to 3.99 Å, and opposed in all of the Mn–Mn pairs at 6.26 Å and in all at 7.29 Å. The real crystal's pattern can be another.", "It isn't an altermagnet, since a translation takes one spin's atoms to the other's, which makes the two spins' bands the same at every k-point. None of the orders that were searched is one."]}}